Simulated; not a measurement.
{"formula": "Ba2MnScS5", "space_group": "Cmc2_1", "property": "magnetic ordering temperature, exchange couplings and magnons", "method": {"name": "r²SCAN+rVV10 fit to collinear orders' energies, with a classical Monte Carlo", "program": "The DFT code and UppASD 6.0.2", "known_error": "On insulators in our tests, it came within a quarter of the measured ordering temperature for 8 of 17, and was mostly too high."}, "notes": ["The couplings are from the energies of collinear orders, with the relaxed crystal held. 12 runs were made, in cells of up to 36 atoms. The k-meshes have 24 to 81 points.", "The Curie–Weiss temperature is much rougher than an ordering temperature, and can have the wrong sign where couplings compete.", "A coupling's neighbours are the number of such pairs that an atom of its first site has, on average.", "With the same couplings, quantum spins S would have mean-field and Curie–Weiss temperatures (S + 1)/S times as large as these classical ones.", "For Cr, Mn, Fe and Ni, r²SCAN's couplings are about 1.2 to 2.2 times too strong (judging by Alaei et al., arXiv:2504.15764). Classical spins order too low, which partly hides that in the temperature.", "The remaining notes are on the crystal's structure and ground state.", "Without a U, the gap in r²SCAN+rVV10 of a compound with moments on an open d shell can be several times too narrow.", "r²SCAN+rVV10 can choose the wrong magnetic order, or give one to a crystal that really has none."], "caution": "Some of these results are doubtful; see the notes after them.", "values": {"neel_temperature_K": 114, "mean_field_temperature_K": 330, "curie_weiss_temperature_K": -190, "model_keeps_the_order": true, "magnon_bandwidth_meV": 45, "fastest_magnon_speed_km_per_s": 23, "mean_spins_with_what_they_induce_μB": {"Mn": 4.0}, "chief_couplings": [{"pair": "Mn–Mn", "distance_Å": 4.08, "neighbours": 2, "spins": "opposed", "J_meV": -32.1}, {"pair": "Mn–Mn", "distance_Å": 6.58, "neighbours": 2, "spins": "opposed", "J_meV": -2.2}, {"pair": "Mn–Mn", "distance_Å": 7.74, "neighbours": 4, "spins": "parallel", "J_meV": 4.1}, {"pair": "Mn–Mn", "distance_Å": 8.97, "neighbours": 4, "spins": "half opposed", "J_meV": 0.7}]}, "structure": {"cell": {"a": 4.081, "b": 17.463, "c": 12.451}, "sites": [["Ba", "4a", 0, 0.1255, 0], ["Ba", "4a", 0, 0.1276, 0.3622], ["Mn", "4a", 0, 0.4394, 0.2486], ["Sc", "4a", 0, 0.2004, 0.6684], ["S", "4a", 0, 0.0382, 0.6701], ["S", "4a", 0, 0.3085, 0.0388], ["S", "4a", 0, 0.3123, 0.3121], ["S", "4a", 0, 0.3396, 0.6799], ["S", "4a", 0, 0.4964, 0.4075]], "relaxed_in": "r²SCAN+rVV10", "starting_structure": "a calculated one from the Alexandria database"}, "ground_state": {"method": "r²SCAN+rVV10", "program": "dft", "energy_above_hull_meV_per_atom": 63, "magnetic_order": "antiferromagnetic"}, "notes_on_the_results": {"notes": ["They are fitted to E = −Σ J e·e over pairs of unit vectors, so a positive J favours parallel spins. There are 4 couplings, out to 9.0 Å, which take in those of longer bonds. The fit has no separate term for one bond within that reach, at 8.16 Å, so its coupling is either missing or taken in by others. The fit misses the energies by 0.43 meV per spin, where those energies span 82 meV per spin.", "All of one atom's couplings add up to: Mn +85.2 meV. In such a sum each counts as positive where it favours this order. In the model, parallel spins lie 67 meV per spin above this order, with the structure held.", "In the model this order is stable against every small turn, so no spiral, canting or other order lies lower.", "In one direction its order has next to no stiffness, since its layers or chains are hardly coupled or since couplings cancel, and a lone layer or chain of such spins never quite orders. So the Monte Carlo's figure is only an estimate: the temperature at which the order spreads across the finite sample that was simulated, or across one of its layers. Whether and where the real crystal orders would depend on its anisotropy and on quantum fluctuations, which are left out.", "The magnons are from linear spin-wave theory without anisotropy. The long waves' speed in the slowest direction couldn't be settled."]}, "run_times": {"this_property": ["r²SCAN+rVV10 single point, 12 runs (spin-polarised): from 21 s (18 atoms, 81 k-points) to 75 s (36 atoms, 36 k-points) on 16 vCPUs (AMD EPYC), summing to 8.0 min.", "UppASD, classical Heisenberg Monte Carlo temperature scan with the model's ground state and spin waves (4 spins and 24 couplings per cell, supercells of some thousands of spins): 46 s on 16 vCPUs (AMD EPYC).", "Together these used 2.3 vCPU-hours."]}}